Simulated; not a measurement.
{"formula": "K2(HCO3)F·H2O", "space_group": "P2_1/m", "property": "elastic stiffness", "method": {"name": "r²SCAN, from the stresses under strains of about 1% with the atoms relaxed, at 0 K", "program": "dft", "known_error": "In our tests of r²SCAN on semiconductors and insulators without moments, the bulk modulus was typically 6% from the measured one (167 crystals), and the shear modulus 4%, mostly too high (57)."}, "notes": ["The constants are the independent ones, in Voigt's notation, with x along a and y in the plane of a and b.", "The first three moduli are a polycrystal's, as Hill's means of Reuss's and Voigt's bounds, and they give the sound speeds and the Debye temperature. The hydrostatic bulk modulus is a single crystal's, in the limit of zero pressure. The minimum conductivity is Cahill's estimate of what vibrations alone would carry in the same solid fully disordered, at high temperature, and isn't the crystal's.", "An elastically stable crystal can still have unstable vibrations.", "The remaining notes are on the crystal's structure and ground state.", "The gap in r²SCAN is typically 20 to 30% too narrow, by our tests."], "caution": "Some of these results are doubtful; see the notes after them.", "values": {"bulk_modulus_GPa": 28.5, "shear_modulus_GPa": 7.8, "young_modulus_GPa": 21.5, "poisson_ratio": 0.37, "elastically_stable": true, "elastic_constants_GPa": {"C11": 58.0, "C12": 19.7, "C13": 23.9, "C22": 38.2, "C23": 13.5, "C33": 55.6, "C44": 7.0, "C55": 13.9, "C66": 1.8, "C15": -5.8, "C25": -0.4, "C35": -1.7, "C46": 1.5}, "density_g_per_cm3": 2.1, "hydrostatic_bulk_modulus_GPa": 27.5, "bulk_modulus_bounds_GPa": [27.5, 29.6], "shear_modulus_bounds_GPa": [4.8, 10.9], "universal_anisotropy_index": 6.3, "bulk_over_shear_modulus": 3.64, "young_moduli_along_x_y_z_GPa": [40.3, 30.7, 44.8], "linear_compressibilities_along_x_y_z_per_TPa": [6.94, 18.9, 10.6], "longitudinal_sound_speed_km_per_s": 4.31, "transverse_sound_speed_km_per_s": 1.93, "mean_sound_speed_km_per_s": 2.18, "debye_temperature_K": 278, "minimum_lattice_thermal_conductivity_W_per_m_K": 0.84}, "structure": {"cell": {"a": 5.431, "b": 7.152, "c": 7.443, "beta": 105.36}, "sites": [["K", "4f", 0.2048, 0.0033, 0.2657], ["H", "2e", 0.2881, 0.25, 0.8562], ["H", "2e", 0.291, 0.25, 0.6465], ["H", "2e", 0.6881, 0.25, 0.3901], ["C", "2e", 0.6902, 0.25, 0.1292], ["O", "2e", 0.1764, 0.25, 0.7279], ["O", "2e", 0.4503, 0.25, 0.0876], ["O", "2e", 0.8166, 0.25, 0.3141], ["O", "2e", 0.8313, 0.25, 0.0203], ["F", "2e", 0.5022, 0.25, 0.5103]], "relaxed_in": "r²SCAN", "starting_structure": "a measured one from the Crystallography Open Database"}, "ground_state": {"method": "r²SCAN", "program": "dft", "energy_above_hull_meV_per_atom": 0, "magnetic_order": "none"}, "notes_on_the_results": {"notes": ["The crystal is so anisotropic that its polycrystal's shear modulus, and what follows from that, is only a rough guide.", "Its softest strain costs so little that a small error could make it unstable, so the shear modulus, and all that follows from that, is rough."]}, "run_times": {"this_property": ["r²SCAN relaxation in a fixed cell for the elastic constants, 9 runs (22 atoms, 72 k-points): from 11 s (4 steps) to 22 s (6 steps) on 16 vCPUs (AMD EPYC), summing to 2.5 min."]}}